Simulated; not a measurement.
{"formula": "Ca2Ag3Zn4In", "space_group": "P-4m2", "property": "orbital make-up of the electronic states", "method": {"name": "r²SCAN, with Löwdin's projections of the states", "program": "our DFT code", "known_error": "In our tests on 61 crystals, our DFT code and VASP agreed within 0.05 eV on a centre and 1 point on a share nine times in ten, but another choice of orbitals often changes a share by 10 to 60% of itself, and typically moves a centre by 0.1 eV, or by 0.3 for an early metal's d and 0.7 for a metal's p."}, "notes": ["Our DFT code projects the states on free atoms' orbitals, made orthogonal by Löwdin's method, and our own script averages over energy, so counts and shares are approximate.", "A shell's centre is the mean energy of the middle 80% of its filled states, over all its element's atoms, and its marks are the means around their 10% and 90% points. Its count includes its share of the bonds, so a formally empty shell has one too.", "In our tests against measurement (in arXiv:1505.05245 and arXiv:2007.11150), r²SCAN put the d states of Zn and Cd 1.6 to 3.2 eV too high.", "Energies are from the Fermi level, and states are counted down to −12 eV, or −17 for Zn 3d, In 5s and In 5p. A shell may have gaps between its marks, so its centre is a mean and needn't be a level. Weight in a distant band can pull a mark far out, and the centre too.", "Densities of states are of both spins, and are converged to about 5%, except beside narrow peaks and in dips. Those at the Fermi level are averaged over about 0.1 eV, so beside a steep edge they take in its tail.", "The empty d shell of Ca is projected on for the shares, and not for the counts.", "The d shell of Ca is wide enough to take in part of the neighbours' states, so its weight at the Fermi level can be too high.", "These states are calculated without spin–orbit coupling, which would split In 5p."], "caution": "Some of these results are doubtful; see the notes after them.", "structure": {"cell": {"a": 4.217, "c": 11.64}, "sites": [["Ca", "2g", 0, 0.5, 0.253], ["Ag", "1a", 0, 0, 0], ["Ag", "2g", 0, 0.5, 0.6343], ["Zn", "1c", 0.5, 0.5, 0.5], ["Zn", "1d", 0, 0, 0.5], ["Zn", "2g", 0, 0.5, 0.8521], ["In", "1b", 0.5, 0.5, 0]], "relaxed_in": "r²SCAN", "starting_structure": "a calculated one from the Alexandria database"}, "values": {"filled_shells": {"Ag 4d": {"electrons_per_atom": 9.9, "centre_eV": -5.25, "lower_mark_eV": -6.3, "upper_mark_eV": -4.6}, "Zn 3d": {"electrons_per_atom": 10.0, "centre_eV": -7.53, "lower_mark_eV": -7.8, "upper_mark_eV": -7.0}, "In 5s": {"electrons_per_atom": 1.6, "centre_eV": -5.61, "lower_mark_eV": -8.4, "upper_mark_eV": -1.6}, "In 5p": {"electrons_per_atom": 3.2, "centre_eV": -2.72, "lower_mark_eV": -6.4, "upper_mark_eV": -0.4}}, "states_at_the_fermi_level_per_eV_per_atom": 0.48, "mean_states_per_eV_per_atom_in_ranges_from_the_fermi_level": {"−1.5 to 0 eV": 0.37, "−0.3 to 0 eV": 0.43, "0 to 0.3 eV": 0.46, "0 to 1.5 eV": 0.42}, "shares_at_the_fermi_level_percent": {"Ca 3d": 27, "In 5p": 17, "Ag 4d": 3, "In 5s": 1, "Zn 3d": 1, "the rest": 52}, "states_at_the_fermi_level_per_eV_per_atom_of_its_element": {"Ca 3d": 0.64, "Ag 4d": 0.045, "Zn 3d": 0.007, "In 5s": 0.064, "In 5p": 0.79}}, "ground_state": {"method": "r²SCAN", "program": "our DFT code", "energy_above_hull_meV_per_atom": 74, "magnetic_order": "none"}, "notes_on_the_results": {"notes": ["Within 1.5 eV of the Fermi level the density of states, per eV and atom and averaged over about 0.1 eV, is highest (0.48) at the Fermi level. Within 1.5 eV of the Fermi level it is lowest (0.32) at −0.65 eV.", "The rest of the states lies in shells that aren't named, such as most elements' outer s, or in no orbital, as between the atoms. At the Fermi level it is so large that the named shells are a poor description. Most metals' empty p shells aren't projected on, so their neighbours' counts and shares take in part of that weight."]}, "run_times": {"this_property": ["Our DFT code, r²SCAN single point with density of states, 2 runs (10 atoms, 243 k-points, 1,536-point k-mesh for the density of states): 19 to 73 s each on 16 vCPUs.", "Of these, the runs added for the analysis of the shells (methods run: r²SCAN) used 5.1 vCPU-minutes.", "Of these, the runs added for the analysis of the Fermi level (methods run: r²SCAN) used 19 vCPU-minutes.", "A calculation may also rest on runs that weren't added for it."]}}